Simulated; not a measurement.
{"formula": "Ca6PdO8", "space_group": "Fm-3m", "property": "quasiparticle band gap", "method": {"name": "G₀W₀ from r²SCAN, without phonons or spin–orbit coupling, but for the values that name the coupling", "program": "dft", "known_error": "In our tests on nine compounds of Fe, Co, Ni, Ru or Pt without moments, whose gaps are under 3 eV, G₀W₀ from r²SCAN missed the measured gap by 0.25 eV on average, and was usually too wide."}, "notes": ["For the gap with spin–orbit coupling, each band edge is moved as the coupling moves it in r²SCAN.", "Excitons absorb light below this gap: by some tens of meV in a covalent semiconductor, by up to several tenths of an eV in an oxide, and by 1 to 4 eV where molecular ions or separate groups, such as NO₂⁻ or VO₄³⁻, hold them.", "The DFT code gives the quasiparticle levels, and our own scripts extrapolate them in plane waves and k-points and interpolate them onto a denser mesh of k-points."], "caution": "Some of these results are doubtful; see the notes after them.", "structure": {"cell": {"a": 9.435}, "sites": [["Ca", "24d", 0, 0.25, 0.25], ["Pd", "4a", 0, 0, 0], ["O", "8c", 0.25, 0.25, 0.25], ["O", "24e", 0.2195, 0, 0]], "relaxed_in": "r²SCAN", "starting_structure": "a guess, made by putting other elements into another crystal's structure, and relaxing or resizing it with learned potentials"}, "values": {"band_gap_eV": 3.71, "gap_type": "direct, or nearly so", "valence_top_at": "X", "conduction_bottom_at": "X", "least_direct_gap_eV": 3.71, "numerical_error_eV": 0.07, "quasiparticle_weight_at_valence_top": 0.75, "quasiparticle_weight_at_conduction_bottom": 0.78, "gap_between_the_same_states_in_r²SCAN_eV": 1.9, "gap_between_the_same_states_with_bare_exchange_eV": 11.5, "band_gap_with_spin_orbit_eV": 3.66, "least_direct_gap_with_spin_orbit_eV": 3.66}, "ground_state": {"method": "r²SCAN", "program": "dft", "energy_above_hull_meV_per_atom": 0, "band_gap_eV": 1.9, "magnetic_order": "none"}, "notes_on_the_results": {"notes": ["Other k-points, in another valley or along a flat band, lie so near an edge in energy that whether the gap is direct is too close to tell. Taken at face value, the valence band is 0.02 eV lower at W than at X.", "On 27 k-points, with the screening and the empty bands cut off at 100 eV, G₀W₀'s gap is an unconverged 3.54 eV. Extrapolating the mesh, from 16 and 27 points, changes that by 0.00 eV. Extrapolating the basis, by runs with harder PAW files and cutoffs of up to 260 eV on a coarser mesh, and by a remainder that is fitted to higher cutoffs in small cells, changes it by +0.17 eV. An edge lies between the mesh's points, where the correction is interpolated. The numerical error is about ±0.07 eV, mostly from the basis."]}, "run_times": {"this_property": ["G₀W₀@r²SCAN quasiparticle energies with their ground state, 6 runs (15 atoms): from 14 s (4 k-points, 540 bands, 100 eV screening cutoff) to 93 s (4 k-points, 2,062 bands, 260 eV screening cutoff) on 4 vCPUs (Intel Xeon), summing to 3.1 min.", "r²SCAN single point with band energies (15 atoms, 4×4×4 k-mesh, bands at 4 k-points): 17 s on 4 vCPUs (Intel Xeon).", "r²SCAN+SOC single point with band energies (15 atoms, 4×4×4 k-mesh, with a search for the band edges over many further k-points): 7 s on 16 vCPUs (AMD EPYC).", "Together these used 16 vCPU-minutes."]}}